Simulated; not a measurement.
{"formula": "Al4CO4", "space_group": "Cmc2_1", "property": "phonon-limited carrier mobility", "of": {"carriers": "holes"}, "method": {"name": "Iterated Boltzmann equation with all phonons and electron–phonon matrix elements in PBEsol at the structure given, dipoles and quadrupoles included, on bands that our own script fitted to HSE06's, without spin–orbit coupling", "program": "ABINIT 10.8.3, and our DFT code for HSE06's bands"}, "notes": ["The conductivity mass is the harmonic mean over three axes.", "Values without an axis are means over directions.", "The acoustic phonons' share is that of the resistivity's mean over directions, on the coarser mesh of wavevectors.", "The remaining notes are on the crystal's structure and ground state.", "The gap in r²SCAN is typically 20 to 30% too narrow, by our tests."], "caution": "Some of these results are doubtful; see the notes after them.", "values": {"drift_mobility_300K_cm2_per_V_s": 0.46, "drift_mobility_by_axis_300K_cm2_per_V_s": {"a": 0.86, "b": 0.23, "c": 0.31}, "weighted_mobility_300K_cm2_per_V_s": 46, "diffusion_coefficient_300K_cm2_per_s": 0.012, "momentum_relaxation_time_300K_fs": 2.6, "acoustic_branches_share_of_resistance_to_nearest_5_percent": 25, "conductivity_mass_300K_in_electron_masses": 10, "conductivity_mass_by_axis_300K_in_electron_masses": {"a": 5.6, "b": 20, "c": 14}, "density_of_states_mass_of_all_valleys_300K_in_electron_masses": 22, "effective_density_of_states_300K_1e19_per_cm3": 250, "modelled_seebeck_coefficient_at_1e18_per_cm3_300K_microvolt_per_K": 800, "modelled_highest_power_factor_300K_microwatt_per_cm_K2": 3.1, "electronic_permittivity": 3.0, "static_permittivity": 5.9, "highest_phonon_energy_meV": 119}, "structure": {"cell": {"a": 5.737, "b": 8.538, "c": 9.095}, "sites": [["Al", "4a", 0, 0.0619, 0], ["Al", "4a", 0, 0.3986, 0.0804], ["Al", "8b", 0.2288, 0.3359, 0.7904], ["C", "4a", 0, 0.1952, 0.1747], ["O", "4a", 0, 0.1952, 0.8448], ["O", "4a", 0, 0.4419, 0.7008], ["O", "8b", 0.2449, 0.0652, 0.4661]], "relaxed_in": "r²SCAN", "starting_structure": "a measured one from the Crystallography Open Database"}, "ground_state": {"method": "r²SCAN", "program": "our DFT code", "energy_above_hull_meV_per_atom": 0, "magnetic_order": "none"}, "notes_on_the_results": {"notes": ["At their thermal speed the carriers would travel less than 0.5 nm between collisions, so transport in bands, which the calculation assumes, doesn't hold.", "Of the holes, 45% lie in two valleys near k = (0.67, 0, 0.5) in the cell's reciprocal vectors, 51% in four valleys near k = (0.5, 0.5, 0.17) in the cell's reciprocal vectors (3 meV further from the gap) and 3% in one valley at the zone-boundary point k = (0, 1, 0) in the cell's reciprocal vectors (55 meV further from the gap). HSE06 can misplace one valley against another by 0.1 eV, which could change the mobility severalfold. The band nearest the gap holds 72% of the holes, and the next bands hold the rest. The valleys' places and number are PBEsol's.", "The permittivities are PBEsol's, with its gap widened by 1.37 eV, as much as HSE06 widens it between PBEsol's edges. 1/ε∞ − 1/ε₀, together with the polar phonons' energy, sets how strongly those of long wavelength scatter. At shorter wavelengths the scattering keeps more of PBEsol's own screening.", "The Seebeck coefficient and the power factor are from a model with these carriers alone, in which the conductivity is a power of the energy, fitted to the Boltzmann equation's solution. The power factor is the highest within the doping that the model covers, at about 10²¹ per cm³. The model leaves out scattering by dopants, screening by their carriers, and phonon drag. In our tests on 19 samples of seven crystals, within the doping that it covers, it gave 0.3 to 1.4 times the measured Seebeck coefficients, and typically 0.8 times. It gave 1.2 to 6 times four measured power factors. Whether a crystal with so wide a gap can be doped that far isn't calculated.", "With PBEsol's own bands (conductivity mass 9.3 mₑ) and electronic permittivity (3.3), the mobility would be about the same. With a third as many wavevectors for the carriers, the mobility is 2% higher. That is for the mean. The coarser mesh gives 0.88 along a, 0.23 along b and 0.31 along c.", "The holes are so heavy that they may be trapped as polarons and hop. Their mobility would then be far lower than this."], "on_the_method": {"known_error": "It leaves out defects, dopants, polarons and two-phonon scattering, and our tests, in which ten mobilities came out 0.7 to 3.2 times those measured, had no carriers as slow as these."}}, "run_times": {"this_property": ["ABINIT, PBEsol search for band valleys with its ground state (18 atoms): 22 min on 32 vCPUs (AMD EPYC).", "ABINIT, PBEsol DFPT electron–phonon coupling with its ground state and iterative Boltzmann mobilities (18 atoms, 18-point q-mesh, k-meshes up to 18×18×6 near the band edge): 10 h on 60 vCPUs (Intel Xeon)."]}}